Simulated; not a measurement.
{"material": "amorphous SiO₂/largely crystalline HfO₂ with an oxide layer of 75% Gd and 25% Dy", "family": "dipole layers between amorphous silica and largely crystalline hafnia", "design": {"dopant": "Dy", "codopant": "Gd", "share": 75}, "added_cations_1e14_per_cm2": {"Dy": 1.81, "Gd": 5.44}, "method": "Learned potentials made this structure. NEP89 quenched the two films, and PET-MAD relaxed them, and then, with every mass set to 25 u, melted the middle of the stack at 5000 K, held it at 3200 K for 4.5 ps, cooled it to 1400 K in 9 ps and then to 100 K, and relaxed it. r²SCAN in VASP at 420 eV (PAW, Γ point, dipole correction) then relaxed it for up to 12 steps, towards 0.12 eV/Å. Atoms tagged 0 stayed where the potentials put them, and those tagged 2 moved as one body. A threshold shift is the vacuum step of a blank, which is the same stack with a layer of HfO₂, less this stack's. The learned potential is poor for open 4f shells, so it melted Y in place of Dy, and only the DFT relaxation tells the two apart. There Dy is trivalent, with its 4f electrons held in the core, so their levels are left out of the gap. The learned potential is poor for open 4f shells, so it melted Y in place of Gd, and only the DFT relaxation tells the two apart. There Gd is trivalent, with its 4f electrons held in the core, so their levels are left out of the gap. Our DFT code has no PAW file of Eu, Gd or Yb with 4f in the core, so VASP calculated these cells. The undoped ones are our DFT code's.", "check_against_measurements": "This method missed its check: for six elements, differences between mean shifts were 0.32 V off, where 0.25 was allowed and predicting no change gives 0.44. That supports a large change's direction, and not its size. The other quantities are unchecked. Measured with Dy alone, in other stacks: about −0.25 V from a 1 nm cap, of which an unknown share reached the interface (Van Elshocht et al., Journal of Vacuum Science and Technology B 27, 209, 2009). Measured with Gd alone, in other stacks: about −0.35 V from a cap of unknown dose, though +0.11 V without the gate's silicon overlayer (Caraveo-Frescas et al., Applied Physics Letters, 2012).", "limits": "There is no silicon channel, gate metal or fixed charge, and the layer was put at the interface by hand. The potentials have no explicit long-range electrostatics. PET-MAD's energies favour large dipoles more than r²SCAN's do, so it probably exaggerates differences between layers. The slab's free faces can set its gap. The melt's height is fixed by an assumed volume for each oxide, which the added thickness mostly repeats.", "note": "This is one small glass. Its step scatters from glass to glass by 0.6 to 1.2 V, depending on the layer, so only the mean of many is a prediction. A state's shares are of its weight inside VASP's PAW spheres, and another division would give other shares.", "caution": "Some of these results are doubtful; see the notes after them.", "zero_of_the_shifts": "The blank only adds HfO₂ to HfO₂, which should shift nothing, yet its vacuum step lies 0.26 ± 0.05 V from that of the stack with no layer, for an unknown cause. So the zero of these shifts is unsure by about that much, and those from the blank were mostly more negative than the measured ones.", "threshold_shift_of_all_cells_V": {"mean": -0.475, "standard_error": 0.069, "cells": 128, "mean_from_the_stack_with_no_layer": -0.21}, "r2SCAN": {"vacuum_step_hafnia_less_silica_eV": -1.742, "slab_gap_eV": 4.347, "highest_filled_state_shares": {"O": 0.95, "Si": 0.0, "Hf": 0.0, "Gd": 0.03, "Dy": 0.01}, "lowest_empty_state_shares": {"O": 0.15, "Si": 0.0, "Hf": 0.84, "Gd": 0.0, "Dy": 0.0}, "threshold_shift_V": 0.572, "largest_force_left_eV_per_angstrom": 0.119, "dopants": {"Dy": {"effective_coordination_number": 5.56, "oxygen_bond_angstrom": 2.252, "share_of_its_oxygens_on_Si": 0.5, "share_of_its_oxygens_on_Hf": 0.67}, "Gd": {"effective_coordination_number": 5.21, "oxygen_bond_angstrom": 2.28, "share_of_its_oxygens_on_Si": 0.48, "share_of_its_oxygens_on_Hf": 0.48}}, "Si_O_Si_bridges": 40, "oxygens_on_one_Si": 16, "O_O_bonds": 0}, "structure_from_the_learned_potentials": {"cell_angstrom": [10.5, 10.5, 28.0], "elements": "O O O O O Si Si O O O O O O O Si O O Si O O O Si Si Si Si O O Si O O O Si O Si O O O O O O O Si O O O Si O Si O O Si Si O O Si O Si O O Si Si O O O Si O Si O O Si O Si Hf Hf Hf Hf Hf O O O O Hf O O Hf O Hf Hf Hf O O O O Hf O Hf O O O O O O O O O O O O O O O Hf Hf O Hf O Hf O O O Hf O Hf O O O O Hf O Hf O Hf Hf Hf O O O O O O O O O Hf Gd O O O Gd O Gd Dy O Gd O O Gd Dy O Gd O O O O", "tags": "11101111001111100001111010001011000001101101100001000001001011000110000121212121212221212211122211122221221121121221221211112211111121221221221111111111111111111111", "positions_angstrom": [[1.913, 8.489, 13.277], [3.107, 0.829, 8.38], [2.041, 4.309, 9.889], [6.349, 4.383, 5.635], [6.919, 8.949, 9.22], [0.718, 8.464, 14.414], [3.542, 3.973, 10.481], [4.371, 5.138, 9.739], [3.03, 7.819, 5.987], [0.044, 4.913, 8.365], [0.092, 0.432, 9.751], [8.94, 4.047, 12.092], [8.163, 0.513, 10.471], [6.708, 4.645, 10.812], [3.283, 1.221, 14.454], [4.617, 9.996, 6.156], [5.6, 1.878, 5.641], [1.66, 4.864, 8.422], [2.139, 3.711, 7.389], [10.114, 7.261, 14.268], [7.696, 8.856, 11.901], [7.332, 4.193, 12.198], [2.622, 9.798, 8.918], [7.954, 4.515, 5.899], [5.712, 5.827, 10.285], [3.749, 8.804, 8.336], [10.024, 2.492, 7.321], [2.183, 3.877, 5.768], [6.676, 2.76, 12.641], [4.959, 3.397, 7.714], [2.593, 9.693, 10.524], [10.162, 3.251, 12.79], [3.728, 3.622, 5.339], [8.817, 10.15, 6.035], [9.662, 0.844, 5.304], [1.021, 2.878, 5.173], [1.15, 9.013, 8.334], [7.103, 5.337, 13.316], [6.509, 6.366, 9.015], [2.187, 6.271, 7.826], [0.838, 4.301, 13.092], [6.082, 2.497, 14.127], [5.723, 0.973, 8.114], [9.386, 8.689, 9.91], [4.975, 1.254, 14.17], [6.803, 7.678, 8.186], [1.872, 5.429, 5.36], [10.202, 9.527, 8.818], [5.679, 7.827, 7.017], [2.779, 2.537, 15.267], [5.149, 3.364, 6.087], [10.038, 2.383, 5.693], [9.385, 9.998, 7.536], [8.171, 4.303, 7.515], [5.798, 0.552, 6.532], [4.121, 2.513, 9.997], [9.48, 3.697, 8.263], [8.848, 3.365, 5.153], [10.237, 1.84, 11.832], [4.233, 8.568, 6.822], [7.938, 9.351, 10.43], [9.186, 2.871, 9.638], [7.244, 10.468, 6.152], [8.555, 5.945, 5.383], [9.135, 7.288, 6.102], [3.607, 4.063, 12.051], [4.419, 1.929, 8.526], [8.223, 7.359, 7.461], [0.26, 7.228, 6.28], [1.817, 6.752, 6.315], [8.934, 8.699, 5.3], [9.466, 1.469, 10.369], [0.744, 1.119, 22.411], [4.898, 4.682, 18.683], [3.338, 2.869, 21.326], [10.187, 8.114, 18.786], [8.586, 6.369, 21.303], [3.542, 2.964, 19.162], [2.222, 4.617, 21.03], [8.86, 4.783, 17.075], [7.467, 4.62, 21.018], [2.316, 2.826, 17.422], [4.709, 2.873, 22.799], [7.151, 9.863, 22.836], [6.003, 1.117, 22.422], [8.905, 9.916, 19.228], [3.339, 6.37, 21.323], [7.583, 6.468, 17.496], [8.584, 9.868, 21.302], [1.895, 2.866, 22.847], [6.182, 4.942, 16.872], [3.476, 8.102, 17.121], [7.655, 6.603, 15.459], [6.003, 4.618, 22.419], [9.953, 2.868, 22.778], [0.748, 4.616, 22.413], [0.886, 4.304, 16.954], [8.838, 1.041, 17.245], [8.824, 8.167, 17.359], [4.748, 1.125, 20.84], [4.749, 8.119, 20.839], [7.152, 6.369, 22.834], [1.894, 6.369, 22.84], [3.508, 4.623, 17.133], [7.468, 8.118, 21.015], [9.995, 1.122, 20.821], [6.138, 9.834, 19.137], [3.254, 10.293, 15.252], [9.996, 8.123, 20.823], [3.515, 1.126, 17.397], [5.212, 3.779, 14.595], [6.005, 8.116, 22.418], [5.927, 5.665, 14.872], [7.151, 2.87, 22.836], [0.747, 8.12, 22.41], [3.571, 6.369, 19.124], [3.336, 9.872, 21.322], [4.707, 9.872, 22.794], [6.114, 6.413, 18.927], [1.893, 9.869, 22.843], [2.333, 9.939, 17.203], [8.912, 6.316, 19.18], [4.972, 1.096, 18.768], [0.911, 2.804, 18.949], [9.954, 6.37, 22.777], [4.708, 6.37, 22.799], [8.895, 2.912, 19.081], [4.872, 8.13, 18.74], [0.88, 9.745, 18.657], [2.394, 6.323, 17.077], [10.313, 9.8, 13.879], [10.186, 4.528, 18.645], [8.585, 2.87, 21.303], [10.275, 1.123, 18.69], [2.22, 1.121, 21.028], [9.996, 4.617, 20.825], [0.841, 6.523, 18.328], [2.223, 8.122, 21.029], [4.746, 4.623, 20.84], [3.566, 9.808, 19.113], [9.952, 9.874, 22.776], [7.467, 1.118, 21.024], [0.976, 1.135, 16.927], [7.57, 9.849, 17.658], [10.239, 5.169, 15.115], [1.752, 5.973, 15.254], [4.163, 6.222, 14.198], [2.493, 1.135, 13.079], [4.1, 7.821, 12.758], [6.176, 0.805, 17.113], [8.06, 8.204, 13.908], [2.915, 4.403, 13.984], [5.312, 6.946, 11.343], [7.453, 2.91, 17.229], [7.333, 2.22, 15.098], [9.815, 2.835, 14.323], [1.245, 10.343, 12.031], [5.466, 9.802, 15.453], [7.749, 9.857, 15.372], [9.37, 0.881, 15.144], [5.998, 2.926, 18.774], [5.769, 8.296, 14.029], [6.197, 8.301, 17.111], [1.105, 8.71, 15.991]]}, "structure_after_r2SCAN": {"cell_angstrom": [10.5, 10.5, 28.0], "elements": "O O O O O Si Si O O O O O O O Si O O Si O O O Si Si Si Si O O Si O O O Si O Si O O O O O O O Si O O O Si O Si O O Si Si O O Si O Si O O Si Si O O O Si O Si O O Si O Si Hf Hf Hf Hf Hf O O O O Hf O O Hf O Hf Hf Hf O O O O Hf O Hf O O O O O O O O O O O O O O O Hf Hf O Hf O Hf O O O Hf O Hf O O O O Hf O Hf O Hf Hf Hf O O O O O O O O O Hf Gd O O O Gd O Gd Dy O Gd O O Gd Dy O Gd O O O O", "tags": "11101111001111100001111010001011000001101101100001000001001011000110000121212121212221212211122211122221221121121221221211112211111121221221221111111111111111111111", "positions_angstrom": [[1.609, 8.372, 13.273], [3.118, 0.827, 8.436], [2.003, 4.291, 9.89], [6.349, 4.383, 5.635], [6.911, 8.97, 9.179], [0.399, 8.357, 14.389], [3.496, 3.987, 10.508], [4.301, 5.165, 9.744], [3.03, 7.819, 5.987], [0.044, 4.913, 8.365], [0.054, 0.457, 9.721], [8.712, 3.893, 12.168], [8.104, 0.525, 10.423], [6.583, 4.605, 10.844], [2.989, 1.117, 14.506], [4.617, 9.996, 6.156], [5.6, 1.878, 5.641], [1.66, 4.864, 8.422], [2.139, 3.711, 7.389], [9.83, 7.122, 14.287], [7.592, 8.874, 11.873], [7.11, 4.081, 12.245], [2.622, 9.786, 8.945], [7.954, 4.515, 5.899], [5.657, 5.83, 10.298], [3.749, 8.804, 8.336], [10.024, 2.492, 7.321], [2.183, 3.877, 5.768], [6.389, 2.663, 12.645], [4.959, 3.397, 7.714], [2.528, 9.621, 10.55], [9.954, 3.123, 12.85], [3.728, 3.622, 5.339], [8.817, 10.15, 6.035], [9.662, 0.844, 5.304], [1.021, 2.878, 5.173], [1.15, 9.013, 8.334], [6.881, 5.19, 13.401], [6.499, 6.395, 9.066], [2.187, 6.271, 7.826], [0.616, 4.187, 13.16], [5.807, 2.353, 14.131], [5.723, 0.973, 8.114], [9.38, 8.728, 9.946], [4.672, 1.136, 14.189], [6.803, 7.678, 8.186], [1.872, 5.429, 5.36], [10.202, 9.527, 8.818], [5.679, 7.827, 7.017], [2.499, 2.434, 15.33], [5.149, 3.364, 6.087], [10.038, 2.383, 5.693], [9.385, 9.998, 7.536], [8.171, 4.303, 7.515], [5.798, 0.552, 6.532], [4.136, 2.553, 10.018], [9.48, 3.697, 8.263], [8.848, 3.365, 5.153], [10.102, 1.776, 11.845], [4.233, 8.568, 6.822], [7.892, 9.369, 10.416], [9.17, 2.895, 9.642], [7.244, 10.468, 6.152], [8.555, 5.945, 5.383], [9.135, 7.288, 6.102], [3.481, 4.111, 12.085], [4.428, 1.939, 8.552], [8.223, 7.359, 7.461], [0.26, 7.228, 6.28], [1.817, 6.752, 6.315], [8.934, 8.699, 5.3], [9.408, 1.474, 10.342], [0.375, 0.982, 22.453], [4.543, 4.546, 18.746], [2.97, 2.733, 21.368], [9.81, 7.985, 18.848], [8.218, 6.233, 21.345], [3.163, 2.83, 19.224], [1.853, 4.481, 21.072], [8.514, 4.671, 17.138], [7.098, 4.484, 21.06], [1.959, 2.692, 17.481], [4.34, 2.737, 22.841], [6.782, 9.727, 22.878], [5.634, 0.981, 22.464], [8.536, 9.774, 19.292], [2.97, 6.234, 21.365], [7.216, 6.345, 17.556], [8.216, 9.732, 21.344], [1.527, 2.73, 22.889], [5.827, 4.836, 16.933], [3.059, 7.962, 17.21], [7.307, 6.514, 15.53], [5.635, 4.482, 22.461], [9.585, 2.732, 22.82], [0.379, 4.48, 22.455], [0.562, 4.213, 17.054], [8.475, 0.886, 17.339], [8.446, 8.035, 17.438], [4.38, 0.989, 20.883], [4.38, 7.983, 20.881], [6.784, 6.233, 22.876], [1.525, 6.233, 22.882], [3.171, 4.461, 17.208], [7.099, 7.982, 21.057], [9.627, 0.986, 20.863], [5.764, 9.697, 19.187], [2.949, 10.201, 15.318], [9.628, 7.986, 20.865], [3.115, 0.986, 17.486], [4.958, 3.638, 14.645], [5.636, 7.98, 22.46], [5.658, 5.508, 14.923], [6.783, 2.734, 22.878], [0.379, 7.984, 22.452], [3.2, 6.22, 19.177], [2.968, 9.736, 21.364], [4.339, 9.736, 22.836], [5.738, 6.289, 18.981], [1.524, 9.733, 22.885], [1.962, 9.799, 17.224], [8.538, 6.182, 19.24], [4.592, 0.954, 18.82], [0.534, 2.657, 18.987], [9.586, 6.234, 22.819], [4.339, 6.234, 22.841], [8.53, 2.786, 19.137], [4.497, 8.004, 18.789], [0.497, 9.607, 18.658], [2.045, 6.145, 17.185], [9.969, 9.653, 13.823], [9.811, 4.394, 18.705], [8.216, 2.733, 21.345], [9.915, 0.98, 18.747], [1.852, 0.985, 21.07], [9.627, 4.481, 20.867], [0.46, 6.415, 18.376], [1.854, 7.986, 21.072], [4.378, 4.487, 20.882], [3.202, 9.672, 19.177], [9.583, 9.738, 22.818], [7.098, 0.982, 21.066], [0.594, 1.02, 16.95], [7.208, 9.716, 17.717], [9.924, 5.051, 15.168], [1.477, 5.848, 15.335], [3.928, 6.124, 14.249], [2.196, 1.05, 13.129], [3.842, 7.702, 12.718], [5.806, 0.68, 17.182], [7.77, 8.122, 13.9], [2.666, 4.307, 14.023], [5.258, 6.917, 11.391], [7.085, 2.765, 17.258], [7.047, 2.029, 15.101], [9.577, 2.688, 14.368], [1.017, 10.223, 11.995], [5.167, 9.692, 15.49], [7.44, 9.719, 15.469], [9.167, 0.719, 15.245], [5.606, 2.792, 18.817], [5.481, 8.29, 13.98], [5.811, 8.176, 17.164], [0.745, 8.691, 15.955]]}, "notes_on_the_results": {"known_limit": "Where our DFT code holds a lanthanide's 4f shell in the core, it uses pslibrary's PAW files with an added f projector. That projector was set by agreement with VASP, so a repeat in VASP isn't wholly independent. "}, "run_times": ["melt and quench of 2 cells with the learned potential PET-MAD, 64 runs (164 atoms): 1,963 to 4,196 s each on 4 vCPUs (AMD EPYC, Intel Xeon).", "r²SCAN relaxation in VASP, 128 runs (164 atoms): 984 to 3,728 s each on 16 vCPUs (AMD EPYC, Intel Xeon).", "HSE06 single point in VASP, 4 runs (164 atoms): 1,331 to 1,927 s each on 16 vCPUs (AMD EPYC, Intel Xeon)."]}